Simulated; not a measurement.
{"formula": "Ti6ZnGa2", "space_group": "C2/m", "property": "electric field gradients and quadrupole couplings", "method": {"name": "r²SCAN", "program": "dft", "known_error": "In our tests on 74 crystals, 83 quadrupole couplings of various elements lay typically 10% from the measured ones, and within 25% four times in five, though small ones can be far off."}, "notes": ["The gradients are for atoms at rest. Vzz is the tensor's principal value of largest size. A coupling is the size of eQVzz/h, for the isotope's tabulated quadrupole moment Q (Stone, IAEA, INDC(NDS)-0833, 2021). A site's number counts its element's sites in the structure's order."], "caution": "Some of these results are doubtful; see the notes after them.", "values": {"sites": {"Ti1": {"Vzz_1e21_V_per_m2": -3.3, "asymmetry": 0.7, "isotope": "49Ti", "quadrupole_coupling_size_MHz": 19.7, "highest_NQR_line_MHz": 4.0}, "Ti2": {"Vzz_1e21_V_per_m2": -1.9, "asymmetry": 0.93, "isotope": "49Ti", "quadrupole_coupling_size_MHz": 11.3, "highest_NQR_line_MHz": 2.2}, "Ti3": {"Vzz_1e21_V_per_m2": 1.85, "asymmetry": 0.84, "isotope": "49Ti", "quadrupole_coupling_size_MHz": 11.0, "highest_NQR_line_MHz": 2.18}, "Zn": {"Vzz_1e21_V_per_m2": -1.38, "asymmetry": 0.65, "isotope": "67Zn", "quadrupole_coupling_size_MHz": 4.06, "highest_NQR_line_MHz": 1.14}, "Ga": {"Vzz_1e21_V_per_m2": 7.81, "asymmetry": 0.6, "Vzz_axis": "along b (towards a neighbouring Ga)", "isotope": "69Ga", "quadrupole_coupling_size_MHz": 32.3, "highest_NQR_line_MHz": 17.1}}}, "structure": {"cell": {"a": 13.29, "b": 3.006, "c": 7.469, "beta": 99.78}, "sites": [["Ti", "4i", 0.1581, 0, 0.606], ["Ti", "4i", 0.3372, 0, 0.0572], ["Ti", "4i", 0.4817, 0, 0.6767], ["Zn", "2a", 0, 0, 0], ["Ga", "4i", 0.1777, 0, 0.2499]], "relaxed_in": "r²SCAN", "starting_structure": "a calculated one from the Alexandria database"}, "ground_state": {"method": "r²SCAN", "program": "dft", "energy_above_hull_meV_per_atom": 77, "magnetic_order": "none"}, "notes_on_the_results": {"notes": ["By Löwdin's projections, Ga's p orbital along the axis of Vzz holds 0.79 electrons, and the two across it 1.03 each on average. These counts move charge from anions to cations, so they compare only between sites with like neighbours, and to about 0.03 electron. In our tests such counts followed large changes of a gradient, but not always those of about 10%.", "At Ti1, Ti2, Ti3 and Zn, a coarser mesh of k-points may change the gradient by up to a quarter, or by 0.04 × 10²¹ V/m² where it is small.", "Where the asymmetry is near 1, Vzz's sign and axis say little."]}, "run_times": {"this_property": ["r²SCAN single point with electric field gradients, 2 runs (9 atoms): 17 s (1,344 k-points) and 42 s (2,700 k-points) on 16 vCPUs (AMD EPYC).", "r²SCAN single point (9 atoms, 768 k-points): 11 s on 16 vCPUs (AMD EPYC).", "Together these used 19 vCPU-minutes."]}}